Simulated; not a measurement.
{"formula": "NaPb2LaBr8", "space_group": "P2/m", "property": "spin–orbit splittings at the band edges", "method": {"name": "r²SCAN with spin–orbit coupling", "program": "dft", "known_error": "In our tests on 11 semiconductors with no atom heavier than tellurium, r²SCAN's split-off energies were typically 5% under the measured ones (in Carrier and Wei, arXiv:cond-mat/0403409), while its gaps are usually too narrow, and its spin splittings have had only one test against measurement (Sakano et al., arXiv:1205.3005)."}, "notes": ["The bands, and so the gap, were made self-consistent with spin–orbit coupling, with no atom moved.", "The crystal has an inversion, which with time reversal keeps every level twofold, so no band's spins are split.", "Coordinates of k are in the reciprocal axes of the conventional cell.", "The remaining notes are on the crystal's structure and ground state.", "Without spin–orbit coupling, the gap in r²SCAN+rVV10 of a halide of Tl or Pb is typically about 10% too narrow.", "With spin–orbit coupling a gap in r²SCAN+rVV10 is usually too narrow, so it needn't be nearer the real one than the gap without."], "values": {"r²SCAN_gap_without_the_coupling_eV": 3.57, "r²SCAN_gap_with_the_coupling_eV": 2.9, "valence_top_at": "near k = (0.5, 0.17, 0)", "conduction_bottom_at": "zone-boundary point k = (0.5, 0, 0)", "valence_spin_splitting_meV": 0, "valence_spin_splitting_coefficient_α_eV_Å": 0, "conduction_spin_splitting_meV": 0, "conduction_spin_splitting_coefficient_α_eV_Å": 0}, "structure": {"cell": {"a": 6.716, "b": 8.85, "c": 7.096, "beta": 90.36}, "sites": [["Na", "1a", 0, 0, 0], ["Pb", "2l", 0.5, 0.238, 0.5], ["La", "1b", 0, 0.5, 0], ["Br", "2m", 0.2456, 0, 0.6551], ["Br", "2n", 0.238, 0.5, 0.6523], ["Br", "4o", 0.2475, 0.2511, 0.1451]], "relaxed_in": "r²SCAN+rVV10", "starting_structure": "a calculated one from the Alexandria database"}, "ground_state": {"method": "r²SCAN+rVV10", "program": "dft", "energy_above_hull_meV_per_atom": 65, "magnetic_order": "none"}, "notes_on_the_results": {"notes": ["Without the coupling, neither edge is a threefold level that lies clear of the other bands, so no split-off energy is given."]}, "run_times": {"this_property": ["r²SCAN single point, 2 runs (12 atoms): 11 s (24 k-points) and 29 s (96 k-points) on 4 vCPUs (Intel Xeon).", "r²SCAN single point with band energies, 2 runs (12 atoms, 24 k-points): 6 s (bands at 38 k-points) and 11 s (bands at 71 k-points) on 16 vCPUs (Intel Xeon).", "r²SCAN single point with band energies (12 atoms, 24 k-points, bands at 27 k-points): 18 s on 4 vCPUs (Intel Xeon).", "r²SCAN+SOC single point with band energies (12 atoms, 24 k-points, with a search for the band edges over many further k-points): 16 s on 16 vCPUs (Intel Xeon).", "Together these used 13 vCPU-minutes."]}}